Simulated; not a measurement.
{"formula": "MgZn7O8", "space_group": "Cm", "property": "Seebeck coefficient against doping and temperature", "of": {"carriers": "electrons"}, "method": {"name": "Boltzmann equation at a constant relaxation time, on HSE06's bands with spin–orbit coupling, as our own script fitted them to its levels and r²SCAN's", "program": "The DFT code and BoltzTraP2 26.3.1"}, "notes": ["BoltzTraP2 interpolated the bands from 162 k-points that symmetry leaves distinct, and misses further points near the edges by about 1 meV.", "Each mass is that of one parabolic band with as many electrons and the same conductivity or Seebeck coefficient.", "The values without an axis are for grains of all orientations side by side. In so low a symmetry the axes are the conductivity's principal ones, which are found anew at each doping and temperature.", "While one sign of carrier conducts, the coefficient depends on how the relaxation time changes with energy, and not on its length. The second set of values has scattering in proportion to the density of states, which in doped crystals missed measurements by more, nearly always falling short, and sometimes had the wrong sign.", "The highest power factor is sought among the dopings of 10¹⁷ to 10²¹ per cm³ that give the coefficient the carriers' own sign, and leave the Fermi level within 0.5 eV of the gap.", "Doping only moves the Fermi level in the static crystal's bands, which is crude at 10²¹ per cm³. Phonon drag and polarons are left out, and whether the crystal can be so doped or so heated isn't calculated.", "The remaining notes are on the crystal's structure and ground state.", "The gap of an oxide of Zn, Cd, In or tetravalent Sn in r²SCAN is often half the real one."], "caution": "Some of these results are doubtful; see the notes after them.", "values": {"net_doping_per_cm3": [1e+18, 1e+19, 1e+20, 1e+21], "seebeck_coefficient_microvolt_per_K": {"300 K": [-325, -145, -39, null], "600 K": [-415, -224, -76, null], "900 K": [-469, -275, -109, null]}, "seebeck_coefficient_with_scattering_by_density_of_states_microvolt_per_K": {"300 K": [-276, -107, -21, null], "600 K": [-365, -177, -45, null], "900 K": [-417, -224, -69, null]}, "seebeck_coefficient_by_axis_microvolt_per_K": {"best conducting": {"300 K": [-325, -145, -39, null], "600 K": [-415, -224, -76, null], "900 K": [-470, -275, -109, null]}, "second": {"300 K": [-325, -145, -39, null], "600 K": [-415, -224, -76, null], "900 K": [-469, -275, -109, null]}, "third": {"300 K": [-325, -145, -39, null], "600 K": [-415, -224, -76, null], "900 K": [-469, -275, -109, null]}}, "conductivity_over_relaxation_time_1e18_per_ohm_m_s": {"300 K": [0.1, 1.0, 9.0, null], "600 K": [0.099, 0.98, 8.9, null], "900 K": [0.095, 0.94, 8.7, null]}, "conductivity_over_relaxation_time_by_axis_1e18_per_ohm_m_s": {"best conducting": {"300 K": [0.1, 1.0, 9.2, null], "600 K": [0.1, 0.99, 9.1, null], "900 K": [0.096, 0.96, 8.9, null]}, "second": {"300 K": [0.1, 1.0, 9.0, null], "600 K": [0.098, 0.97, 8.8, null], "900 K": [0.094, 0.94, 8.7, null]}, "third": {"300 K": [0.1, 1.0, 9.0, null], "600 K": [0.098, 0.97, 8.8, null], "900 K": [0.094, 0.93, 8.7, null]}}, "fermi_level_above_the_conduction_band_bottom_eV": {"300 K": [-0.03, 0.05, 0.27, null], "600 K": [-0.12, 0.02, 0.26, null], "900 K": [-0.23, -0.04, 0.25, null]}, "conductivity_mass_in_electron_masses": {"300 K": [0.27, 0.28, 0.31, null], "600 K": [0.29, 0.29, 0.32, null], "900 K": [0.3, 0.3, 0.32, null]}, "seebeck_mass_in_electron_masses": {"300 K": [0.27, 0.27, 0.28, null], "600 K": [0.27, 0.27, 0.28, null], "900 K": [0.28, 0.28, 0.29, null]}, "highest_power_factor_over_relaxation_time_1e10_W_per_m_K2_s": {"300 K": 2.1, "600 K": 5.9, "900 K": 11}, "doping_at_that_power_factor_per_cm3": {"300 K": 1e+19, "600 K": 4e+19, "900 K": 7e+19}, "seebeck_coefficient_at_that_power_factor_microvolt_per_K": {"300 K": -132, "600 K": -132, "900 K": -132}, "gap_of_these_bands_eV": 2.81}, "structure": {"cell": {"a": 10.398, "b": 6.478, "c": 7.649, "beta": 132.82}, "sites": [["Mg", "2a", 0, 0, 0], ["Zn", "2a", 0.0854, 0, 0.6678], ["Zn", "2a", 0.5023, 0, 0.0019], ["Zn", "2a", 0.5832, 0, 0.6656], ["Zn", "4b", 0.2499, 0.2514, 0.4994], ["Zn", "4b", 0.3349, 0.2482, 0.167], ["O", "2a", 0.1894, 0, 0.9999], ["O", "2a", 0.2754, 0, 0.6672], ["O", "2a", 0.6926, 0, 0.0006], ["O", "2a", 0.775, 0, 0.6682], ["O", "4b", 0.0245, 0.2493, 0.166], ["O", "4b", 0.441, 0.2505, 0.5001]], "relaxed_in": "r²SCAN", "starting_structure": "an ordered model of a disordered alloy, made by putting other elements into a structure from the Materials Project or the Crystallography Open Database and relaxing it with the learned potential PET-OMat"}, "ground_state": {"method": "r²SCAN", "program": "dft", "energy_above_hull_meV_per_atom": 12, "magnetic_order": "none"}, "notes_on_the_results": {"notes": ["The bands are r²SCAN's, corrected by a fit to HSE06's own levels at 40 k-points. Near the edges the fit misses a point that is left out of it by about 2 meV, on average.", "The bands have a gap of 2.81 eV, against a gap of 1.53 eV in r²SCAN with spin–orbit coupling.", "Within 0.3 eV of their bottom, the conduction bands have minima at Γ (one valley).", "A null Seebeck coefficient at one doping is where the Fermi level would lie over 0.5 eV beyond the gap, which wasn't calculated."], "on_the_method": {"known_error": "In our only tests with gaps over 1 eV in r²SCAN, on three oxides and TiCoSb, whose gaps reach 2.2 eV, it fell short of all 14 measured coefficients, typically by a third."}}, "run_times": {"this_property": ["r²SCAN+SOC single point with band energies, 5 runs (16 atoms, 45 k-points): from 14 s (bands at 6 k-points) to 41 s (bands at 74 k-points) on 16 vCPUs (AMD EPYC), summing to 2.1 min.", "Gaussian-process model of a hybrid's correction to the bands, 3 runs: 2 s each on 4 vCPUs (AMD EPYC), summing to 6 s.", "HSE06+SOC single point with band energies, 3 runs (16 atoms, 3×3×3 k-mesh, light settings): from 2.4 min (bands at 9 k-points) to 4.3 min (bands at 12 k-points) on 16 vCPUs (AMD EPYC), summing to 9.4 min.", "BoltzTraP2, band interpolation and Boltzmann transport (16 atoms, 22 bands, 162 irreducible k-points): 11 s on 4 vCPUs (AMD EPYC).", "BoltzTraP2, band interpolation and search for valleys (16 atoms, 22 bands, 162 irreducible k-points): 3 s on 4 vCPUs (AMD EPYC).", "Together these used 3.1 vCPU-hours."]}}